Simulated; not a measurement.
{"formula": "RhSeF", "space_group": "C2/m", "property": "large polarons", "method": {"name": "r²SCAN+rVV10, by Fröhlich's model and Feynman's solution of it, from the band masses, the Born charges and the vibrations at Γ, with the response to a field in r²SCAN", "program": "dft", "known_error": "In our tests on six simple semiconductors and halides, the electrons' coupling lay within 20% of the value that follows from measurements in five (listed by Devreese, arXiv:cond-mat/0004497) and was half of it in CuCl (whose measured phonon we took from memory), and holes, edges of d or f bands and compounds of Pb, Bi or Po weren't tested."}, "notes": ["Spin–orbit coupling is left out. Where an edge is made of the levels of Se, other than s levels, it can change that carrier's mass severalfold, and the other values change with the mass.", "Masses are in electron masses, at the polar phonons' energy from each band edge, and α is the Fröhlich coupling. The model leaves out short-range forces, which can trap a carrier whatever its α.", "Here k is in the reciprocal vectors of the cell that is given."], "caution": "Some of these results are doubtful; see the notes after them.", "structure": {"cell": {"a": 11.767, "b": 3.403, "c": 6.071, "beta": 124.5}, "sites": [["Rh", "4i", 0.2513, 0, 0.2438], ["Se", "4i", 0.1229, 0, 0.4379], ["F", "4i", 0.3564, 0, 0.0433]], "relaxed_in": "r²SCAN+rVV10", "starting_structure": "a calculated one, made by putting other elements into a structure from the Materials Project or the Crystallography Open Database and relaxing it with the learned potential PET-OMat"}, "values": {"electron_frohlich_coupling": null, "electron_polaron_binding_meV": null, "electron_polaron_mass_m_e": null, "hole_frohlich_coupling": 1.48, "hole_polaron_binding_meV": 61, "hole_polaron_mass_m_e": 4.5, "mean_longitudinal_polar_phonon_meV": 40}, "ground_state": {"method": "r²SCAN+rVV10", "program": "dft", "energy_above_hull_meV_per_atom": 27, "magnetic_order": "none"}, "notes_on_the_results": {"notes": ["ε∞ is 8.20 and ε₀ is 12.5, and 1/ε∞ − 1/ε₀, as a mean over directions, is 0.0406. The longitudinal polar modes that screen most lie between 30 and 49 meV.", "Electrons, at a point near k = (0.58, 0, −0.38): the conductivity mass is 0.52, and α uses ⟨√m⟩² = 0.54. Summed over the polar modes, α is 0.55, and with a mean phonon of 39 meV the length √(ħ/2mω) is 13.4 Å. The polaron is bound by 21.8 meV, and its mass is 0.58. None of these numbers for the electrons counts as a value, since in r²SCAN+rVV10 another valley at a point near k = (1, 0.37, 0), or a flat stretch of the band, lies within 0.05 eV of their edge, and the model leaves that out.", "Holes, at a point near k = (0.92, 0, −0.54): the conductivity mass is 3.4, and α uses ⟨√m⟩² = 3.7. Summed over the polar modes, α is 1.48, and with a mean phonon of 41 meV the length √(ħ/2mω) is 5.0 Å. The polaron is bound by 61.3 meV, and its mass is 4.5. By direction and band, the masses run from about 2.0 to 8.5 or more, so one mass stands for them only roughly. So heavy a carrier, with so short a length, may really be a small polaron, which this model doesn't describe.", "With so narrow a calculated gap, ε∞ and a light band's mass can be far off, and the polarons' values with them.", "The remaining notes are on the crystal's structure and ground state.", "The crystal lies 27 meV per atom above another structure of this formula, one from OQMD in space group P3m1.", "In our tests on compounds of Rh, Ir, Pd, Pt or Au with oxygen or a halogen, so narrow a gap in r²SCAN+rVV10 was typically 45 to 65% narrower than HSE06's, which may itself be too wide."]}, "run_times": {"this_property": ["r²SCAN+rVV10 finite-difference Γ-point phonons with their ground state (6 atoms, 225 k-points): 29 s on 16 vCPUs (AMD EPYC).", "r²SCAN DFPT permittivity and Born charges with their ground state (6 atoms, 225 k-points, further k-points of its own for the field's response): 17 s on 16 vCPUs (AMD EPYC).", "r²SCAN+rVV10 single point with band energies, 2 runs (6 atoms, 225 k-points, bands at 197 k-points): 4 to 5 s each on 16 vCPUs (AMD EPYC).", "r²SCAN+rVV10 single point with band energies, 5 runs (6 atoms, 225 k-points): from 5 s (bands at 1 k-point) to 13 s (bands at 15 k-points) on 4 vCPUs, summing to 50 s.", "Together these used 18 vCPU-minutes."]}}